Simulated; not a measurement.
{"material": "I4/mmm In(001) on Pc Ag₂ZnSiS₄(010)", "family": "metals on semiconductors and insulators", "design": {"substrate": "Ag2ZnSiS4", "film": "In", "fit": 1}, "method": "One abrupt interface between two stoichiometric slabs in vacuum, at 0 K, with the film strained to the substrate. Indices are on the axes of each space group's standard setting. Each crystal was relaxed beforehand in r²SCAN+rVV10 in VASP. The learned potential PET-MAD ranked its faces and endings, and with D3 chose the arrangement, and but for magnetic metals and some other magnets set the film's thinning and inner displacements and each slab's far face, which DFT holds as they are. r²SCAN+rVV10 in our DFT code (PAW, 480 eV, dipole correction) relaxed up to 6 Å on each side of the interface, and the same atoms of each slab alone, for up to three pairs of endings. The values are those of the pair with the highest work of separation less the cost of its two cuts, which is the potential's less what the bare slabs gain in DFT. Band edges are those of the unstrained bulk crystals in HSE06, plus any spin–orbit shift from r²SCAN in VASP, lined up by the atoms' potentials in each slab's middle, and followed to the interface along any field there.", "check_against_measurements": {"summary": "The barriers were compared with published measurements on 249 pairs, whatever face was measured and with a pair's two barriers related by its measured gap, and were 0.45 eV off for electrons and 0.53 for holes (root mean square), with the largest misses on wide gaps. Their differences between two substrates under one metal beat predicting none, though for electrons only narrowly without the gaps of over 5 eV, but those between two metals on one substrate didn't: they were 0.44 eV off against 0.38, though 70% of those measured at 0.2 eV or more had the right sign. The works were compared with those of 62 pairs, mostly from liquid drops on ceramics or glass and then raised by 28% (the median by which the solid metals' calculated surface energies exceed their liquids' measured surface tensions), and were 0.76 J/m² too high on average, most of all on nitrides, SiC and diamond, and their differences were worse than predicting none (1.04 against 0.54 J/m²). The dipole is unchecked. Where two metals' barriers were calculated to differ by 0.65 eV or more, the measured difference was typically a third of that, so a ranking of metals is the calculation's, and may not hold in real contacts. The 25 electron barriers that were calculated at 0.6 eV or less, with 1.5 eV or more for holes, were 0.5 eV too low on average. About a fifth of the library was added after this comparison: most of its magnets, ordered alloys and semimetals, every crystal of over 24 atoms, and those with Pr, Nd or a noble gas. Eleven electron barriers with those metals, seven of them Cr's, were then 0.77 eV off, or 0.43 without Cr on BN, which was 2.2 eV too low. Three more were stopped unfinished.", "properties": {"electron barrier": {"bar": "missed, with an error in a change of substrate of 0.63 eV, against a bar of 0.40 and 1.31 for predicting no change", "least_change_taken_as_resolved": "0.65 eV"}, "hole barrier": {"bar": "missed, with an error in a change of substrate of 0.80 eV, against a bar of 0.40 and 1.71 for predicting no change", "least_change_taken_as_resolved": "0.8 eV"}}, "failed": {"a barrier's change between two metals on one substrate": "an error of 0.44 eV, against a bar of 0.40 and 0.38 for predicting no change", "work of separation": "an error in a change of 1.04 J/m², against a bar of 0.45 and 0.54 for predicting no change"}}, "warnings": ["Nothing tests how far the two crystals would react in time, or whether this interface could be grown. Other faces, endings or oxygen contents can give very different values."], "caution": "Some of these results are doubtful; see the notes after them.", "substrate": {"formula": "Ag2ZnSiS4", "space_group": "Pc", "face": "(010)", "cells_in_the_ending": 1, "outer_planes_before_relaxing": "AgZnS₂, SiS at 1.0 Å, AgS at 1.3 Å", "on_the_relaxed_bare_face": "each element's outermost atom lies at a depth of 0.0 Å for S, 0.9 Å for Ag, 1.1 Å for Zn and 1.1 Å for Si", "hse06_gap_eV": 2.98, "r2scan_rvv10_gap_without_spin_orbit_coupling_eV": 2.24, "spin_orbit_coupling_included": true, "bare_ionisation_energy_eV": 6.68, "bare_electron_affinity_eV": 3.7}, "film": {"formula": "In", "space_group": "I4/mmm", "face": "(001)", "cells_in_the_ending": 1, "outer_planes_before_relaxing": "In, In at 2.4 Å", "note": "The lattice lengths are the unstrained crystal's, and the bare levels the strained film's.", "bare_work_function_eV": 4.15}, "fit": "14 cells of In(001) on 3 of Ag₂ZnSiS₄(010), with [310] along [201], in 150.9 Å² and 214 atoms; the film is strained by +1.3% and −2.7% in the plane and +1.9% along its normal", "values": {"electron_barrier_eV": 1.25, "hole_barrier_eV": 1.73, "work_of_separation_J_per_m2": 0.54, "shortest_distance_across_A": 2.7, "interface_dipole_eV": -0.81}, "standard_errors": {}, "definitions": {"electron_barrier_eV": "The substrate's conduction edge less the Fermi level.", "hole_barrier_eV": "The Fermi level less the substrate's valence edge.", "work_of_separation_J_per_m2": "The energy to part the interface into two relaxed slabs, with the film still strained.", "shortest_distance_across_A": "The shortest distance between an atom of the substrate and one of the film.", "interface_dipole_eV": "How far joining raises the film's levels against the substrate's, from where a common vacuum level puts them."}, "search": ["the learned potential PET-MAD, with D3's dispersion, relaxed 32 placings, and has a work of separation of 0.54 J/m² for this one", "Ag₂ZnSiS₄ ends, before relaxing and in one cell of its face, in AgZnS₂, SiS at 1.0 Å, AgS at 1.3 Å"], "other_endings": [], "bonding": "shortest distance across 2.70 Å (In–S, the film's atom first); contacts within 1.17 times their covalent radii and 0.7 Å of both atoms' shortest: In–S 3.3 per nm² at 2.70–2.86 Å, In–Zn 2.0 per nm² at 2.73–2.81 Å, In–Ag 6.0 per nm² at 2.76–3.17 Å", "structure": {"cell_A": [[-6.467, 7.858, 0.0], [-12.739, -7.858, 0.0], [0.0, 0.0, 43.2]], "symbols": "S Ag S Zn S Si Ag S S Ag Si S Zn S Ag S S Ag S Zn S Si Ag S S Ag Si S Zn S Ag S S Ag S Zn S Si Ag S S Ag Si S Zn S Ag S S Ag S Zn S Si Ag S S Ag Si S Zn S Ag S S Ag S Zn S Si Ag S S Ag Si S Zn S Ag S S Ag S Zn S Si Ag S S Ag Si S Zn S Ag S S Ag S Zn S Si Ag S S Ag Si S Zn S Ag S S Ag S Zn S Si Ag S S Ag Si S Zn S Ag S S Ag S Zn S Si Ag S S Ag Si S Zn S Ag S In In In In In In In In In In In In In In In In In In In In In In In In In In In In In In In In In In In In In In In In In In In In In In In In In In In In In In In In In In In In In In In In In In In In In In", "substrate_atoms": 144, "positions_from_the_learned_potential_A": [[-9.11, 6.22, 6.76], [-6.87, 5.83, 7.64], [-8.76, 1.84, 7.09], [-6.65, 1.88, 7.83], [-11.72, 0.06, 7.69], [-9.57, 0.03, 7.9], [-9.45, 4.12, 8.12], [-12.06, 3.83, 8.46], [-2.55, -0.02, 9.99], [-6.4, -0.02, 10.04], [-6.33, -3.87, 10.47], [-8.52, 4.07, 10.53], [-3.15, -1.86, 11.24], [-5.49, -2.1, 11.29], [-9.72, 1.98, 11.3], [-12.21, 2.17, 11.44], [-9.03, 6.13, 13.51], [-6.54, 5.9, 13.65], [-8.75, 1.79, 13.67], [-6.43, 2.03, 13.68], [-11.71, 0.14, 14.44], [-9.59, 0.04, 14.54], [-9.64, 3.93, 14.74], [-12.16, 3.87, 14.91], [-2.52, -0.06, 16.56], [-6.4, -0.0, 16.73], [-6.35, -3.89, 16.94], [-8.54, 4.07, 17.04], [-3.19, -1.9, 17.79], [-5.52, -2.14, 17.81], [-9.71, 1.98, 17.83], [-12.19, 2.2, 17.96], [-9.08, 6.11, 20.07], [-6.61, 6.04, 20.11], [-8.74, 1.77, 20.23], [-6.41, 2.06, 20.19], [-11.73, 0.21, 20.99], [-9.62, 0.05, 21.11], [-9.67, 3.9, 21.26], [-12.2, 3.98, 21.33], [-2.57, -0.12, 23.16], [-6.5, -0.26, 23.21], [-12.81, 3.87, 23.35], [-8.54, 3.85, 23.56], [-9.54, 5.8, 24.37], [-5.47, -2.28, 24.37], [-9.64, 1.82, 24.93], [-12.17, 2.08, 24.27], [-15.45, -1.64, 6.76], [-13.21, -2.03, 7.64], [-2.36, 1.84, 7.09], [-12.99, -5.97, 7.83], [-5.32, 0.06, 7.69], [-3.16, 0.03, 7.9], [-15.79, -3.74, 8.12], [-5.66, 3.83, 8.46], [-15.35, -0.02, 9.99], [-6.47, 7.83, 10.04], [-6.39, 3.99, 10.47], [-14.86, -3.78, 10.53], [-15.95, -1.86, 11.24], [-5.55, 5.76, 11.29], [-3.32, 1.98, 11.3], [-5.81, 2.17, 11.44], [-15.36, -1.73, 13.51], [-12.88, -1.95, 13.65], [-2.35, 1.79, 13.67], [-12.76, -5.83, 13.68], [-5.31, 0.14, 14.44], [-3.19, 0.04, 14.54], [-15.97, -3.93, 14.74], [-5.75, 3.87, 14.91], [-15.32, -0.06, 16.56], [-19.21, -0.0, 16.73], [-6.42, 3.97, 16.94], [-14.88, -3.79, 17.04], [-16.0, -1.9, 17.79], [-5.58, 5.72, 17.81], [-3.31, 1.98, 17.83], [-5.79, 2.2, 17.96], [-15.42, -1.73, 20.07], [-12.95, -1.79, 20.1], [-2.35, 1.77, 20.23], [-12.77, -5.8, 20.18], [-5.32, 0.18, 20.99], [-3.21, 0.03, 21.1], [-3.29, 3.91, 21.24], [-5.81, 3.97, 21.34], [-15.42, -0.03, 23.15], [-6.51, 7.53, 23.2], [-6.39, 3.83, 23.37], [-14.91, -3.93, 23.55], [-15.88, -1.97, 24.38], [-5.53, 5.52, 24.4], [-3.16, 1.83, 24.81], [-5.7, 2.03, 24.23], [-9.05, -1.64, 6.76], [-6.81, -2.03, 7.64], [-15.16, 1.84, 7.09], [-13.05, 1.88, 7.83], [-18.12, 0.06, 7.69], [-15.97, 0.03, 7.9], [-9.39, -3.74, 8.12], [-11.99, -4.03, 8.46], [-8.95, -0.02, 9.99], [-12.8, -0.02, 10.04], [-12.73, -3.87, 10.47], [-8.46, -3.78, 10.53], [-9.55, -1.86, 11.24], [-11.89, -2.1, 11.29], [-9.65, -5.88, 11.3], [-12.14, -5.69, 11.44], [-8.96, -1.73, 13.51], [-6.48, -1.95, 13.65], [-15.15, 1.79, 13.67], [-12.83, 2.03, 13.68], [-18.12, 0.14, 14.44], [-15.99, 0.04, 14.54], [-9.57, -3.93, 14.74], [-12.09, -3.99, 14.91], [-8.92, -0.06, 16.56], [-12.8, -0.0, 16.73], [-12.76, -3.89, 16.94], [-8.48, -3.79, 17.04], [-9.59, -1.9, 17.79], [-11.92, -2.14, 17.81], [-9.65, -5.88, 17.83], [-12.13, -5.66, 17.96], [-9.03, -1.73, 20.08], [-6.56, -1.81, 20.11], [-15.15, 1.78, 20.21], [-12.83, 2.08, 20.19], [-18.13, 0.19, 20.97], [-16.01, 0.05, 21.08], [-9.65, -3.96, 21.22], [-12.18, -3.88, 21.32], [-9.01, -0.07, 23.19], [-12.91, -0.23, 23.2], [-12.77, -3.99, 23.35], [-8.5, -3.92, 23.51], [-9.57, -2.01, 24.32], [-11.94, -2.28, 24.36], [-9.56, -5.86, 24.92], [-12.04, -5.79, 24.21], [-2.73, 2.7, 36.44], [-2.25, 0.45, 34.05], [-2.72, 2.7, 31.69], [-2.11, 0.32, 29.4], [-3.02, 3.25, 27.22], [-4.53, -0.1, 36.44], [-4.06, -2.35, 34.05], [-4.53, -0.1, 31.69], [-4.28, -2.21, 29.32], [-4.28, 0.25, 26.93], [-9.1, -1.23, 36.44], [-8.62, -3.48, 34.05], [-9.09, -1.22, 31.69], [-8.6, -3.49, 29.46], [-9.04, -1.76, 26.94], [-10.9, -4.03, 36.44], [-10.43, -6.28, 34.05], [-10.9, -4.03, 31.69], [-10.41, -6.35, 29.45], [-10.71, -4.43, 27.12], [-12.71, -6.84, 36.44], [-5.96, 6.63, 34.05], [-12.71, -6.84, 31.69], [-18.6, -0.58, 28.11], [-13.5, -6.46, 26.36], [-8.24, 6.07, 36.44], [-7.77, 3.82, 34.05], [-8.24, 6.07, 31.69], [-7.83, 3.92, 29.43], [-8.52, 6.02, 26.92], [-6.34, -2.91, 36.44], [-12.33, 2.7, 34.05], [-6.34, -2.91, 31.69], [-12.38, 2.55, 29.34], [-6.24, -3.02, 26.96], [-14.61, 2.14, 36.44], [-14.14, -0.11, 34.05], [-14.61, 2.14, 31.69], [-14.12, -0.14, 29.23], [-13.76, 2.04, 26.52], [-16.42, -0.67, 36.44], [-15.94, -2.91, 34.05], [-16.42, -0.66, 31.69], [-16.26, -2.58, 29.34], [-15.93, -0.28, 26.65], [-5.48, 4.39, 36.44], [-5.01, 2.14, 34.05], [-5.48, 4.39, 31.69], [-5.02, 2.1, 29.44], [-5.79, 4.45, 27.06], [-10.05, 3.26, 36.44], [-9.57, 1.01, 34.05], [-10.05, 3.27, 31.69], [-9.44, 0.92, 29.43], [-10.0, 3.23, 27.31], [-11.85, 0.46, 36.44], [-11.38, -1.79, 34.05], [-11.85, 0.46, 31.69], [-11.48, -1.9, 29.25], [-11.3, 0.28, 27.0], [-13.66, -2.35, 36.44], [-13.18, -4.6, 34.05], [-13.66, -2.35, 31.69], [-13.27, -4.62, 29.17], [-13.62, -2.32, 26.79], [-7.29, 1.58, 36.44], [-6.81, -0.67, 34.05], [-7.29, 1.58, 31.69], [-6.81, -0.42, 28.62], [-7.24, 1.82, 26.48]], "relaxed_positions_A": [[-9.11, 6.22, 6.76], [-6.87, 5.83, 7.64], [-8.76, 1.84, 7.09], [-6.65, 1.88, 7.83], [-11.72, 0.06, 7.69], [-9.57, 0.03, 7.9], [-9.45, 4.12, 8.12], [-12.06, 3.83, 8.46], [-2.55, -0.02, 9.99], [-6.4, -0.02, 10.04], [-6.33, -3.87, 10.47], [-8.52, 4.07, 10.53], [-3.15, -1.86, 11.24], [-5.49, -2.1, 11.29], [-9.72, 1.98, 11.3], [-12.21, 2.17, 11.44], [-9.03, 6.13, 13.51], [-6.54, 5.9, 13.65], [-8.75, 1.79, 13.67], [-6.43, 2.03, 13.68], [-11.71, 0.14, 14.44], [-9.59, 0.04, 14.54], [-9.64, 3.93, 14.74], [-12.16, 3.87, 14.91], [-2.52, -0.06, 16.56], [-6.4, -0.0, 16.73], [-6.35, -3.89, 16.94], [-8.54, 4.07, 17.04], [-3.19, -1.9, 17.79], [-5.52, -2.14, 17.81], [-9.71, 1.98, 17.83], [-12.19, 2.2, 17.96], [-9.08, 6.12, 20.07], [-6.61, 6.02, 20.12], [-8.75, 1.78, 20.21], [-6.42, 2.04, 20.2], [-11.73, 0.19, 20.96], [-9.61, 0.05, 21.11], [-9.67, 3.91, 21.28], [-12.19, 3.96, 21.32], [-2.56, -0.11, 23.18], [-6.49, -0.23, 23.24], [-12.81, 3.87, 23.35], [-8.52, 3.85, 23.55], [-9.53, 5.78, 24.38], [-5.46, -2.27, 24.33], [-9.66, 1.83, 24.92], [-12.17, 2.09, 24.27], [-15.45, -1.64, 6.76], [-13.21, -2.03, 7.64], [-2.36, 1.84, 7.09], [-12.99, -5.97, 7.83], [-5.32, 0.06, 7.69], [-3.16, 0.03, 7.9], [-15.79, -3.74, 8.12], [-5.66, 3.83, 8.46], [-15.35, -0.02, 9.99], [-6.47, 7.83, 10.04], [-6.39, 3.99, 10.47], [-14.86, -3.78, 10.53], [-15.95, -1.86, 11.24], [-5.55, 5.76, 11.29], [-3.32, 1.98, 11.3], [-5.81, 2.17, 11.44], [-15.36, -1.73, 13.51], [-12.88, -1.95, 13.65], [-2.35, 1.79, 13.67], [-12.76, -5.83, 13.68], [-5.31, 0.14, 14.44], [-3.19, 0.04, 14.54], [-15.97, -3.93, 14.74], [-5.75, 3.87, 14.91], [-15.32, -0.06, 16.56], [-19.21, -0.0, 16.73], [-6.42, 3.97, 16.94], [-14.88, -3.79, 17.04], [-16.0, -1.9, 17.79], [-5.58, 5.72, 17.81], [-3.31, 1.98, 17.83], [-5.79, 2.2, 17.96], [-15.41, -1.73, 20.06], [-12.95, -1.81, 20.12], [-2.37, 1.77, 20.23], [-12.79, -5.82, 20.2], [-5.32, 0.17, 20.99], [-3.2, 0.03, 21.12], [-3.26, 3.92, 21.29], [-5.78, 3.95, 21.31], [-15.42, -0.03, 23.14], [-6.51, 7.57, 23.21], [-6.38, 3.83, 23.34], [-14.89, -3.92, 23.58], [-15.91, -1.96, 24.4], [-5.55, 5.53, 24.36], [-3.12, 1.84, 24.89], [-5.66, 2.05, 24.21], [-9.05, -1.64, 6.76], [-6.81, -2.03, 7.64], [-15.16, 1.84, 7.09], [-13.05, 1.88, 7.83], [-18.12, 0.06, 7.69], [-15.97, 0.03, 7.9], [-9.39, -3.74, 8.12], [-11.99, -4.03, 8.46], [-8.95, -0.02, 9.99], [-12.8, -0.02, 10.04], [-12.73, -3.87, 10.47], [-8.46, -3.78, 10.53], [-9.55, -1.86, 11.24], [-11.89, -2.1, 11.29], [-9.65, -5.88, 11.3], [-12.14, -5.69, 11.44], [-8.96, -1.73, 13.51], [-6.48, -1.95, 13.65], [-15.15, 1.79, 13.67], [-12.83, 2.03, 13.68], [-18.12, 0.14, 14.44], [-15.99, 0.04, 14.54], [-9.57, -3.93, 14.74], [-12.09, -3.99, 14.91], [-8.92, -0.06, 16.56], [-12.8, -0.0, 16.73], [-12.76, -3.89, 16.94], [-8.48, -3.79, 17.04], [-9.59, -1.9, 17.79], [-11.92, -2.14, 17.81], [-9.65, -5.88, 17.83], [-12.13, -5.66, 17.96], [-9.02, -1.73, 20.07], [-6.55, -1.82, 20.12], [-15.16, 1.79, 20.2], [-12.84, 2.06, 20.2], [-18.14, 0.17, 20.96], [-16.01, 0.05, 21.09], [-9.63, -3.95, 21.26], [-12.16, -3.91, 21.3], [-9.0, -0.07, 23.17], [-12.92, -0.17, 23.18], [-12.75, -3.97, 23.33], [-8.49, -3.93, 23.54], [-9.56, -2.02, 24.34], [-11.93, -2.24, 24.27], [-9.58, -5.86, 25.01], [-12.02, -5.78, 24.18], [-2.74, 2.8, 36.5], [-2.26, 0.55, 34.12], [-2.74, 2.8, 31.75], [-2.13, 0.37, 29.4], [-3.01, 3.24, 27.31], [-4.55, -0.01, 36.5], [-4.07, -2.26, 34.12], [-4.54, -0.01, 31.75], [-4.23, -2.25, 29.4], [-4.35, 0.23, 27.0], [-9.11, -1.13, 36.5], [-8.63, -3.38, 34.12], [-9.11, -1.13, 31.75], [-8.62, -3.51, 29.46], [-9.01, -1.69, 26.99], [-10.92, -3.94, 36.5], [-10.44, -6.19, 34.12], [-10.91, -3.94, 31.75], [-10.47, -6.29, 29.47], [-10.8, -4.32, 27.19], [-12.72, -6.75, 36.5], [-5.97, 6.72, 34.12], [-12.72, -6.74, 31.75], [-18.63, -0.66, 28.2], [-13.36, -6.37, 26.44], [-8.26, 6.16, 36.5], [-7.78, 3.92, 34.12], [-8.25, 6.17, 31.75], [-7.79, 3.89, 29.46], [-8.54, 6.03, 26.95], [-6.35, -2.82, 36.5], [-12.34, 2.79, 34.12], [-6.35, -2.81, 31.75], [-12.4, 2.61, 29.42], [-6.19, -2.98, 26.94], [-14.63, 2.24, 36.5], [-14.15, -0.01, 34.12], [-14.62, 2.24, 31.75], [-14.14, -0.11, 29.26], [-13.78, 2.08, 26.58], [-16.43, -0.57, 36.5], [-15.96, -2.82, 34.12], [-16.43, -0.57, 31.75], [-16.28, -2.54, 29.42], [-15.92, -0.37, 26.72], [-5.5, 4.48, 36.5], [-5.02, 2.23, 34.12], [-5.5, 4.48, 31.75], [-4.99, 2.12, 29.5], [-5.86, 4.37, 26.96], [-10.06, 3.36, 36.5], [-9.59, 1.11, 34.12], [-10.06, 3.36, 31.75], [-9.51, 0.98, 29.47], [-9.98, 3.21, 27.33], [-11.87, 0.55, 36.5], [-11.39, -1.7, 34.12], [-11.87, 0.56, 31.75], [-11.46, -1.85, 29.39], [-11.4, 0.24, 27.04], [-13.67, -2.26, 36.5], [-13.2, -4.5, 34.12], [-13.67, -2.25, 31.75], [-13.33, -4.6, 29.36], [-13.42, -2.42, 26.77], [-7.3, 1.67, 36.5], [-6.83, -0.57, 34.12], [-7.3, 1.68, 31.75], [-6.84, -0.51, 28.9], [-7.24, 1.61, 26.46]], "largest_force_eV_per_A": 0.06}, "notes_on_the_results": {"known_limit": "Against measurements of liquid metals on crystals with a gap, this method's works of separation did worse than predicting no change. They are those of ideal, clean faces, and can be many times the measured ones, above all on diamond, SiC and nitrides. ", "warnings": ["The joined cell has rearranged, moving an atom of In in In by 1.2 Å, and another search could end elsewhere.", "The calculated cell of In differs in shape from its measured one by over 5%, so the fit and the strains may not be the real crystal's."]}, "run_times": ["structure search with the learned potential PET-MAD and D3 (214 atoms): 682 s on 16 vCPUs (AMD EPYC).", "r²SCAN+rVV10 potentials and edges of a bulk crystal in our DFT code (16 atoms): 14 s on 16 vCPUs (AMD EPYC).", "HSE06 band edges of a bulk crystal in our DFT code (16 atoms): 9 s on 16 vCPUs (AMD EPYC).", "r²SCAN+rVV10 relaxation of a slab in our DFT code, 3 runs (70 to 214 atoms): 35 to 616 s each on 16 vCPUs (AMD EPYC).", "r²SCAN+rVV10 single point of a slab in our DFT code (214 atoms): 175 s on 60 vCPUs (Intel Xeon).", "r²SCAN+rVV10 single point of a slab in our DFT code, 2 runs (70 to 144 atoms): 88 to 170 s each on 16 vCPUs (AMD EPYC, Intel Xeon)."]}